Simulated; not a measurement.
{"reaction": "BCl2(NH2) → BCl2 + NH2", "what": "Loss of NH2 from aminodichloroborane as a radical, in the gas", "ligands": {"NH2": "amido"}, "about": "Each species is calculated as one uncharged molecule in vacuum, in its lowest form found, whatever its form in a real solid, liquid or vapour. Molecules are chosen to fill series, and some have never been made.", "series": ["Loss of NH2 from MCl2(NH2) as a radical, in the gas", "Loss of X from BCl2X as a radical, in the gas", "Loss of NH2 from B(NH2)Z2 as a radical, in the gas", "Loss of NH2 from B(NH2)ₙCl₃₋ₙ as a radical, in the gas"], "method": {"program": "The DFT code, in Gaussian basis sets, with all electrons and scalar relativity (X2C).", "structures": "Shapes, conformers and spins were searched with the learned potential OrbMol-v2. The lowest few of each spin were then relaxed in PBE0-D3(BJ), which also gave the harmonic vibrations. That used x2c-TZVPPall on C and H, and the energies' basis on other atoms.", "energies": "Single points on those structures, each with a search for lower electronic states, in x2c-TZVPPall (quadruple zeta from K on) with added diffuse functions, and with no counterpoise correction. Open shells are unrestricted, and so is a singlet where that lowers it. Each species has the spin that is lowest in ωB97M-V, which is the main method. ωB97M(2) is a double hybrid.", "CCSD(T)": "On restricted Hartree–Fock orbitals, in x2c-TZVPPall, plus MP2's change on going to x2c-QZVPPall with added diffuse functions. Hf to Hg instead have cc-pwCVTZ-PP and cc-pwCVQZ-PP, with core potentials. The valence is correlated, with any shells just under it, and the rest is frozen. It isn't extrapolated to a complete basis.", "thermal_terms": "An ideal gas at 1 bar, of rigid rotors with PBE0-D3(BJ)'s unscaled harmonic vibrations. The entropy of modes under about 100 cm⁻¹ is damped by Grimme's formula. Only one conformer counts, so entropies and free energies of floppy molecules are rough. All the methods share these terms, and the spin–orbit shift.", "charges_and_bond_orders": "Intrinsic charges and spin populations come from the DFT code's own form of intrinsic atomic orbitals, and bond orders are Wiberg–Mayer indices in similar orbitals.", "spin_orbit_coupling": "Only degenerate radicals' first-order lowering is counted, from their PBE0 orbitals, or for a free atom from the DFT code's built-in PBE atom."}, "check_against_measurements": "This reaction counts as unchecked, as the check had too few cases like it. On 36 measured main-group bond enthalpies (nearly all to H, halogens or alkyls, and none of them to Ga or In), ωB97M-V is off by a mean of 10 kJ/mol (3.1%), and passes the marks that were set beforehand.", "check_of_the_search": "Of 139 random reactions that were searched again, with 2.5 times the effort and other random starts, 0 of 263 species and 2 of 32 saddles came out over 4 kJ/mol lower. The largest fall in a barrier was 41 kJ/mol (13%). The reaction enthalpies moved by a mean of 0.1 kJ/mol (0.04%). That leaves out 1 whose repeat hadn't ended.", "products_less_reactants": {"enthalpy_at_298_K_kJ_per_mol": {"ωB97M-V": 574.8, "PBE0-D3(BJ)": 553.6, "r²SCAN-D4": 534.8, "ωB97M(2)": 572.4, "CCSD(T)": 560.0}, "agreement": "The 5 values agree on its sign. They span 40 kJ/mol, or 7% of ωB97M-V's.", "its_parts_kJ_per_mol": {"ωB97M-V electronic energy": 595.2, "spin–orbit shift": 0.0, "PBE0-D3(BJ) zero-point energy": -27.2, "heating to 298 K": 6.8}, "PBE0-D3(BJ)_entropy_at_298_K_J_per_mol_K": 171, "ωB97M-V_Gibbs_energy_at_1_bar_kJ_per_mol": {"298 K": 524, "500 K": 489, "700 K": 455}, "D3(BJ)_dispersion's_part_of_PBE0's_value_kJ_per_mol": 4.7}, "the_broken_bond_in_PBE0-D3(BJ)": {"ligand": "NH2", "distances_Å": {"B–N": 1.384}, "bond_order": 1.33, "relaxed_force_constant_N_per_m": 688, "ligand's_intrinsic_charge_e": -0.03, "ligand's_Bader_charge_e": -0.7, "electronic_energy_to_part_the_unrelaxed_fragments_kJ_per_mol": 588, "their_relaxation_afterwards_kJ_per_mol": {"the rest": -6, "the ligand": -9}}, "ceilings_on_the_rate": {"method": "A rough ceiling, as no path was searched: the equilibrium constant, times the rate at which the two products would rejoin if every collision of hard spheres 5 Å across did so, and at most kT/h. A barrier to rejoining, a change of spin or the need to line up makes the real rate lower, perhaps by powers of ten. It's the forward rate alone, in the high-pressure limit, so a small molecule at a reactor's pressure can be far slower, and a surface far faster. The rates aren't checked against measurements, and an error of 10 kJ/mol changes one 8-fold at 300 °C. The methods share their entropies, whose error can be tenfold too, and isn't in the spread.", "200 °C": {"log10_of_the_rate_per_s": {"ωB97M-V": -44.5, "PBE0-D3(BJ)": -42.2, "r²SCAN-D4": -40.1, "ωB97M(2)": -44.2, "CCSD(T)": -42.9}, "spread_across_methods_in_powers_of_ten": 4.4, "in_ωB97M-V": {"set_by": "the products' parting", "ΔH_kJ_per_mol": 575, "log10_of_the_prefactor_of_exp(−ΔH/RT)_per_s": 19.0}}, "300 °C": {"log10_of_the_rate_per_s": {"ωB97M-V": -33.5, "PBE0-D3(BJ)": -31.5, "r²SCAN-D4": -29.8, "ωB97M(2)": -33.2, "CCSD(T)": -32.1}, "spread_across_methods_in_powers_of_ten": 3.6, "in_ωB97M-V": {"set_by": "the products' parting", "ΔH_kJ_per_mol": 575, "log10_of_the_prefactor_of_exp(−ΔH/RT)_per_s": 18.9}}, "400 °C": {"log10_of_the_rate_per_s": {"ωB97M-V": -25.7, "PBE0-D3(BJ)": -24.1, "r²SCAN-D4": -22.6, "ωB97M(2)": -25.5, "CCSD(T)": -24.6}, "spread_across_methods_in_powers_of_ten": 3.1, "in_ωB97M-V": {"set_by": "the products' parting", "ΔH_kJ_per_mol": 574, "log10_of_the_prefactor_of_exp(−ΔH/RT)_per_s": 18.8}}}, "species": [{"species": "BCl2(NH2)", "name": "aminodichloroborane", "formula": "H2BCl2N", "spin": "singlet", "starts_relaxed": {"by the learned potential": 24, "by DFT, until clearly higher": 3}, "in_PBE0-D3(BJ)": {"bonds_to_the_centre": [{"ligand": "Cl", "count": 2, "distances_Å": {"B–Cl": 1.761}, "bond_order": 1.12, "relaxed_force_constant_N_per_m": 336, "ligand's_intrinsic_charge_e": -0.12}, {"ligand": "NH2", "count": 1, "distances_Å": {"B–N": 1.384}, "bond_order": 1.33, "relaxed_force_constant_N_per_m": 688, "ligand's_intrinsic_charge_e": -0.03}], "angles_degrees": {"Cl–B–Cl": [119], "Cl–B–N": [120]}, "centre's_charge_e": {"intrinsic": 0.26, "Bader": 2.15}, "dipole_moment_D": 2.74, "highest_filled_level_eV": -8.61, "orbital_gap_eV": 8.22, "zero_point_energy_kJ_per_mol": 89.5, "entropy_at_298_K_J_per_mol_K": 294, "strongest_harmonic_infrared_bands_[cm⁻¹,km/mol]": [[537, 126], [790, 78], [1090, 300], [1365, 160], [1622, 192]], "atoms_Å": "B 0.000 0.000 0.000; Cl -0.053 0.321 -1.731; Cl 0.436 1.297 1.108; N -0.299 -1.261 0.485; H -0.278 -1.478 1.466; H -0.551 -2.023 -0.118"}}, {"species": "BCl2", "name": "boron dichloride", "formula": "BCl2", "spin": "doublet", "⟨S²⟩_in_ωB97M-V": 0.752, "starts_relaxed": {"by the learned potential": 8, "by DFT, until clearly higher": 3}, "in_PBE0-D3(BJ)": {"bonds_to_the_centre": [{"ligand": "Cl", "count": 2, "distances_Å": {"B–Cl": 1.719}, "bond_order": 1.35, "relaxed_force_constant_N_per_m": 373, "ligand's_intrinsic_charge_e": -0.01}], "angles_degrees": {"Cl–B–Cl": [125]}, "centre's_charge_e": {"intrinsic": 0.02, "Bader": 1.42}, "centre's_intrinsic_spin_population": 0.88, "dipole_moment_D": 0.28, "highest_filled_level_eV": -6.45, "orbital_gap_eV": 4.4, "zero_point_energy_kJ_per_mol": 11.9, "entropy_at_298_K_J_per_mol_K": 270, "strongest_harmonic_infrared_bands_[cm⁻¹,km/mol]": [[282, 1], [703, 19], [1008, 388]], "atoms_Å": "B 0.000 0.000 0.000; Cl -1.614 -0.338 0.486; Cl 0.955 -0.980 -1.041"}}, {"species": "NH2", "name": "aminyl radical", "formula": "H2N", "smiles": "[NH2]", "spin": "doublet", "⟨S²⟩_in_ωB97M-V": 0.753}], "run_times": ["search over shapes, conformers and spins, with the learned potential OrbMol-v2, 3 runs (3 to 6 atoms): 9 to 66 s each on 4 vCPUs (AMD EPYC, Intel Xeon).", "PBE0-D3(BJ) relaxations and vibrations, in the DFT code, 3 runs (3 to 6 atoms): 11 to 58 s each on 4 vCPUs (AMD EPYC, Intel Xeon).", "single points in four functionals, with PBE0's charges and bond orders, in the DFT code, 3 runs (3 to 6 atoms): 13 to 25 s each on 4 vCPUs (AMD EPYC).", "CCSD(T) in a triple-zeta basis, and MP2 in a quadruple-zeta one, in the DFT code (6 atoms): 7 s on 8 vCPUs (AMD EPYC).", "CCSD(T) in a triple-zeta basis, and MP2 in a quadruple-zeta one, in the DFT code, 2 runs (3 atoms): 6 to 8 s each on 4 vCPUs (AMD EPYC).", "PBE0-D3(BJ) single points of the two unrelaxed fragments, in the DFT code (3 atoms): 9 s on 4 vCPUs (AMD EPYC)."]}